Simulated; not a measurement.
{"material": "amorphous Zr₂Al₂O₇", "defect": "Sc in place of Al", "method": "These results are calculated by density functional theory, in the hybrid HSE06 unless a key names another functional. The film is modelled by 6 periodic cells, with no surface, which were chosen from 8 for a low energy and a wide gap. First the learned potential PET-MAD-S 1.6 quenched them from the melt at about 60 K/ps, with springs to keep hot anions from pairing. r²SCAN then aged each by keeping whichever of over 100 local disturbances lowered it, and r²SCAN+rVV10 relaxed it to zero stress. Plain r²SCAN then relaxed its atoms once more. Each site is a random Al atom of a cell. The film only relaxes about the defect, and isn't melted or annealed with it, so an impurity that was there during growth may be bonded otherwise. Our plane-wave PAW DFT code relaxed each charge at fixed volume and spin, first in r²SCAN (500 eV) from distorted starts and from the neighbouring charges' structures, and then in HSE06 (450 eV) from the best of those, at Γ. Spin–orbit coupling and zero-point motion are left out. Charged cells have Kumagai and Oba's correction, and vertical levels that of Gake et al., both in our own code, with the film's dielectric constants from perturbation theory in r²SCAN, at Γ in one to three of its cells.", "known_error": "In our tests, mostly on vacancies, H and main-group guests in oxides and nitrides, a site's thermodynamic level in HSE06 moved by 0.05 eV in VASP at the same structures (root mean square), by 0.2 in a cell four times as large, and by 0.2 with 60% more starts, which moved a mean of six sites by 0.1. Most hardly moved, and a few by 1 eV or more. Those starts moved HSE06's vertical levels by 0.4 eV, and formation energies in both HSE06 and r²SCAN by 0.2, apart from two sites in Si₃N₄. Where we compared them, HSE06's gaps of such cells lay from about 1.5 eV under measured ones (SiO₂ and AlN) to about 1 over (Nb₂O₅), so whether a level near an edge is in a real film's gap isn't settled.", "check_against_measurements": "In HSE06, eleven vertical levels in amorphous oxides were 0.9 eV from measured absorption, photoemission and detrapping energies (root mean square), which misses our bar of 0.6, though an absorption also has the attraction that these leave out. The error in a change was 1.2 eV, against 2.1 for predicting none. HSE06's thermodynamic levels in two silicate glasses failed against redox potentials in melts: under 80% of pairs were in order, and changes were worse than predicting none. A melt compensates each charge and these cells don't, and the errors follow the defect's charge, by about 1 eV for each unit.", "definitions": "A level is the Fermi level at which two relaxed charges are equal in energy, whatever barrier lies between them. A vertical level keeps the atoms of its first charge, and has no attraction between electron and hole. Each method's edges are its own highest filled and lowest empty levels of the same cell with nothing added. They can be tail states, and they and the film's own traps can lie on the miscoordinated atoms that a fast quench leaves. U is the level at which a charge gains an electron less that at which it loses one. It is given only at sites where every carrier is on or beside the defect, and the spin on the Sc changes in both steps with no bond between anions made or broken, so its mean needn't be the difference of the mean levels. A carrier counts as spread if under about half of it lies in a sphere of 15 atoms' volume. So small a cell can't hold a shallow, hydrogen-like state. A state with no unpaired electron is spin-restricted. Each method has its own state of each charge, which is the lowest that it found, except that one with a spread carrier has to be 0.7 eV lower to count, and one with a carrier trapped elsewhere 0.5 eV. Charges that weren't tried can be lower, as the film itself can trap further carriers. A bond is any contact within 0.45 Å of the covalent radii's sum that no third atom bridges at over 80°. Formation energies have the Fermi level at the method's own valence edge, and exchange atoms with hcp Sc and fcc Al. They leave out what the glass itself gained, where undoing the defect shows a gain. If the Sc held all the change, its formal valence would be the charge plus 3. An atom's spin or share is that in its Voronoi cell.", "charges_tried": ["+1", "0", "−1"], "site": "3 of 6", "place_angstrom": [8.19, 6.18, 1.5], "bonds_of_the_Al_that_was_there_in_r2scan": "O at 1.80, O at 1.83, O at 1.83, O at 1.85, O at 1.91 Å", "the_host_cells_atoms_by_number_of_bonds_in_r2scan": {"Al": {"4": 6, "5": 11, "6": 3}, "O": {"2": 1, "3": 41, "4": 27, "5": 1}, "Zr": {"6": 5, "7": 9, "8": 6}}, "structure_before_relaxing_made_from_the_r2scan_host": {"lattice_angstrom": [[10.714, -0.112, -0.117], [-0.111, 10.955, 0.181], [-0.117, 0.184, 10.579]], "positions_angstrom": {"Al1": [8.22, 5.97, 4.53], "Al2": [-0.12, 9.54, 8.45], "Al3": [1.67, 11.92, 8.99], "Al4": [3.03, 5.37, 9.95], "Al5": [2.36, 6.04, 5.57], "Al6": [3.88, 1.42, 3.73], "Al7": [2.24, 8.37, 7.06], "Al8": [3.09, 9.42, 4.25], "Al9": [5.32, 5.04, 1.35], "Al10": [0.44, 10.5, 5.94], "Al11": [6.21, 10.92, 4.42], "Al12": [10.07, 7.25, 6.2], "Al13": [9.05, 4.87, 7.51], "Al14": [2.43, 8.72, 9.98], "Al15": [0.48, 9.7, 2.77], "Al16": [6.4, 0.67, 9.99], "Al17": [9.58, 0.92, 4.0], "Al18": [8.04, 8.99, 10.18], "Al19": [10.27, 1.46, 7.39], "O20": [3.46, 7.43, 6.14], "O21": [1.35, 4.75, 6.34], "O22": [5.18, 2.95, 7.46], "O23": [4.55, 4.38, 10.53], "O24": [7.58, 3.0, 1.59], "O25": [10.49, 10.19, 4.18], "O26": [0.03, 1.33, 9.42], "O27": [7.52, 8.66, 8.51], "O28": [3.18, 10.85, 3.2], "O29": [9.52, 5.05, 0.88], "O30": [9.71, 9.64, 9.77], "O31": [1.08, 7.31, 6.11], "O32": [3.54, 7.08, 9.63], "O33": [7.69, 10.77, 10.78], "O34": [8.66, 0.64, 7.5], "O35": [5.28, 4.23, 2.88], "O36": [8.04, 10.95, 4.48], "O37": [4.25, 8.09, 3.63], "O38": [9.62, 4.55, 9.16], "O39": [3.62, 9.01, 1.01], "O40": [9.45, 2.41, 0.06], "O41": [1.24, 5.3, 9.75], "O42": [9.86, 9.13, 6.68], "O43": [9.32, 5.28, 5.77], "O44": [4.66, 10.03, 5.07], "O45": [3.22, 2.28, 2.34], "O46": [9.79, 1.19, 2.27], "O47": [10.56, 1.17, 5.52], "O48": [6.85, 3.41, 5.56], "O49": [5.54, 9.14, 7.09], "O50": [0.85, 3.25, 1.36], "O51": [8.86, 7.26, 0.18], "O52": [2.43, 5.87, 3.78], "O53": [8.99, 2.66, 4.07], "O54": [9.31, 3.02, 7.04], "O55": [4.94, 0.8, 0.14], "O56": [1.74, 8.62, 3.27], "O57": [7.41, 7.53, 2.46], "O58": [2.77, 5.2, 1.28], "O59": [2.07, 10.51, 10.01], "O60": [8.18, 5.06, 3.06], "O61": [6.55, 6.13, 5.12], "O62": [6.73, 2.38, 9.48], "O63": [6.9, 5.35, 0.56], "O64": [1.14, 8.31, 8.6], "O65": [1.11, 2.54, 7.71], "O66": [3.78, 1.5, 5.49], "O67": [9.22, 7.45, 4.58], "O68": [6.28, -2.27, 10.36], "O69": [6.42, 0.61, 5.99], "O70": [7.17, 8.8, 5.33], "O71": [0.19, 4.42, 3.54], "O72": [3.35, 1.3, 7.99], "O73": [9.58, 9.36, 1.94], "O74": [1.88, 2.93, 4.71], "O75": [3.47, 9.21, 8.28], "O76": [1.38, 7.54, 0.54], "O77": [9.65, 6.64, 7.86], "O78": [4.77, 6.65, 1.66], "O79": [1.06, -0.05, 1.41], "O80": [2.39, 2.13, 10.19], "O81": [5.61, 6.62, 7.51], "O82": [6.43, 9.87, 2.97], "O83": [0.66, 10.96, 7.73], "O84": [7.36, 4.45, 8.02], "O85": [3.86, 4.81, 5.86], "O86": [3.2, 4.16, 8.53], "O87": [5.94, 11.2, 8.5], "O88": [2.13, 9.81, 5.86], "O89": [5.67, 1.46, 3.52], "Zr90": [3.04, 0.32, 0.98], "Zr91": [10.71, 3.5, 5.26], "Zr92": [9.77, 0.45, 11.0], "Zr93": [5.72, 4.83, 6.61], "Zr94": [4.5, 0.0, 6.83], "Zr95": [7.2, 2.18, 7.24], "Zr96": [2.76, 7.1, 2.16], "Zr97": [7.54, 9.91, 7.02], "Zr98": [5.23, 8.06, 8.8], "Zr99": [9.63, 3.32, 2.13], "Zr100": [2.14, 3.94, 2.8], "Zr101": [8.36, 9.04, 3.54], "Zr102": [10.45, 6.58, 9.86], "Zr103": [5.53, 8.5, 1.83], "Zr104": [5.37, 7.84, 5.46], "Zr105": [7.83, 4.01, 10.19], "Zr106": [4.36, 2.7, 9.4], "Zr107": [0.49, 3.38, 9.95], "Zr108": [6.79, 3.18, 3.46], "Zr109": [2.87, 3.12, 6.61], "Sc110": [8.19, 6.18, 1.5]}}, "gap_in_hse06_ev": 5.06, "gap_in_r2scan_ev": 3.94, "levels": [{"charges": "+1/0", "above_valence_edge_in_hse06_ev": 1.01, "below_conduction_edge_in_hse06_ev": 4.06, "above_valence_edge_in_r2scan_ev": 0.27, "notes_on_hse06": ["Here a carrier lies mainly on the film's atoms beyond the defect's first neighbours at charge +1, in a trap that the film has anyway or that the defect made."]}, {"charges": "0/−1", "above_valence_edge_in_hse06_ev": 4.65, "below_conduction_edge_in_hse06_ev": 0.41, "above_valence_edge_in_r2scan_ev": 3.87, "notes_on_hse06": ["Here a carrier lies mainly on the film's atoms beyond the defect's first neighbours at charge −1, in a trap that the film has anyway or that the defect made."]}], "states_in_hse06": [{"charge": "+1", "unpaired_electrons": 1, "carriers": "some trapped elsewhere in the film", "lowest_of_the_charges_tried_at_fermi_levels": "below 1.01 eV", "formation_energy_in_r2scan_ev": -1.03, "correction_included_in_hse06_ev": 0.2, "bonds_of_the_added_Sc": "O at 1.97, O at 2.00, O at 2.00, O at 2.02, O at 2.10 Å", "atoms_with_most_spin": [{"atom": "O74", "spin": 0.5, "from_the_added_atom_angstrom": 6.3, "bonds": "Zr at 2.10, Zr at 2.14, Zr at 2.30 Å"}, {"atom": "O21", "spin": 0.49, "from_the_added_atom_angstrom": 6.2, "bonds": "Al at 1.83, Zr at 2.09, Zr at 2.28 Å"}], "other_minima": [{"uncorrected_energy_over_this_in_hse06_ev": 0.63, "unpaired_electrons": 1}, {"uncorrected_energy_over_this_in_hse06_ev": 1.04, "unpaired_electrons": 1, "carriers": "on or beside the defect"}], "unpaired_electrons_tried_in_either_method": [1], "starts": {"HSE06": 3, "r²SCAN": 9}, "largest_force_ev_per_angstrom": 0.03, "relaxed_positions_of_atoms_that_moved_over_0.15_angstrom": {"O21": [1.37, 4.71, 6.18], "O45": [3.15, 2.35, 2.53], "O51": [8.98, 7.3, 0.01], "O57": [7.26, 7.6, 2.7], "O60": [8.17, 4.98, 3.19], "O74": [1.85, 3.13, 4.87], "Zr91": [10.53, 3.47, 5.24]}}, {"charge": "0", "unpaired_electrons": 0, "lowest_of_the_charges_tried_at_fermi_levels": "above 1.01 eV and below 4.65 eV", "formation_energy_in_r2scan_ev": -0.76, "bonds_of_the_added_Sc": "O at 1.96, O at 2.01, O at 2.02, O at 2.05, O at 2.10 Å", "unpaired_electrons_tried_in_either_method": [0], "starts": {"HSE06": 1, "r²SCAN": 8}, "largest_force_ev_per_angstrom": 0.042, "relaxed_positions_of_atoms_that_moved_over_0.15_angstrom": {"Al6": [3.68, 1.61, 3.8], "Al9": [5.15, 5.09, 1.29], "Al11": [6.12, 11.05, 4.45], "O21": [1.42, 4.58, 6.1], "O28": [3.06, 10.97, 3.27], "O31": [1.16, 7.17, 6.14], "O45": [3.27, 2.23, 2.1], "O49": [5.53, 8.99, 7.05], "O51": [9.0, 7.29, 0.04], "O57": [7.22, 7.65, 2.77], "O58": [2.95, 5.23, 1.21], "O60": [8.11, 5.02, 3.24], "O61": [6.54, 6.21, 5.35], "O66": [3.71, 1.3, 5.62], "O68": [6.4, -2.37, 10.45], "O71": [0.31, 4.19, 3.56], "O74": [2.53, 2.91, 4.43], "O81": [5.61, 6.4, 8.02], "O82": [6.39, 10.01, 2.99], "O87": [5.92, 10.94, 8.56], "O89": [5.54, 1.61, 3.65], "Zr91": [10.57, 3.51, 5.29], "Zr93": [5.68, 4.89, 6.76], "Zr100": [2.25, 3.93, 2.67], "Zr104": [5.36, 7.95, 5.29]}}, {"charge": "−1", "unpaired_electrons": 1, "carriers": "some trapped elsewhere in the film", "lowest_of_the_charges_tried_at_fermi_levels": "above 4.65 eV", "formation_energy_in_r2scan_ev": 3.11, "correction_included_in_hse06_ev": -0.01, "bonds_of_the_added_Sc": "O at 1.96, O at 2.00, O at 2.02, O at 2.06, O at 2.09 Å", "atoms_with_most_spin": [{"atom": "Zr95", "spin": 0.51, "from_the_added_atom_angstrom": 6.4, "bonds": "O at 2.14, O at 2.17, O at 2.21, O at 2.24, O at 2.29, O at 2.29, O at 2.38 Å"}, {"atom": "Zr105", "spin": 0.15, "from_the_added_atom_angstrom": 3.2, "bonds": "O at 2.06, O at 2.11, O at 2.11, O at 2.17, O at 2.22, O at 2.26, O at 2.46 Å"}], "other_minima": [{"uncorrected_energy_over_this_in_hse06_ev": 0.21, "unpaired_electrons": 1}], "unpaired_electrons_tried_in_either_method": [1], "starts": {"HSE06": 2, "r²SCAN": 7}, "largest_force_ev_per_angstrom": 0.018, "relaxed_positions_of_atoms_that_moved_over_0.15_angstrom": {"Al6": [3.61, 1.6, 3.86], "Al11": [6.09, 11.04, 4.48], "O21": [1.45, 4.64, 6.21], "O28": [3.01, 10.97, 3.3], "O36": [7.95, 11.07, 4.48], "O48": [6.86, 3.56, 5.54], "O49": [5.52, 8.98, 7.05], "O51": [8.99, 7.32, 0.05], "O54": [9.45, 3.05, 6.96], "O57": [7.23, 7.65, 2.71], "O60": [8.15, 5.01, 3.21], "O61": [6.57, 6.26, 5.31], "O62": [6.59, 2.31, 9.51], "O66": [3.72, 1.36, 5.65], "O68": [6.39, -2.36, 10.47], "O69": [6.34, 0.57, 6.13], "O74": [2.23, 2.85, 4.53], "O81": [5.58, 6.43, 7.97], "O82": [6.33, 9.99, 3.01], "O87": [5.83, 10.78, 8.66], "O89": [5.5, 1.6, 3.68], "Zr95": [7.3, 2.33, 7.24], "Zr104": [5.35, 7.95, 5.31]}}]}